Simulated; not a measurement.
{"formula": "ZrFe6Ga6", "space_group": "Immm", "property": "Bader charges", "method": {"name": "r²SCAN, with Bader's analysis of the density", "program": "our DFT code", "known_error": "In our tests on over 100 crystals, our DFT code's and VASP's mean charges of an element differed by 0.01 e in the median, and by about 0.3 e at most, in perchlorates, where our DFT code's match a calculation with all the electrons."}, "notes": ["Sites are numbered by element in the order of the structure's list, and are given only where an element's atoms differ by 0.05 e or more.", "A Bader charge is not an oxidation state: in a salt it's usually smaller, and in an alloy it also counts how the atoms share the space.", "Our own script averages the atoms' charges, and gives any maximum of the density on a bond between two like atoms of a non-metal or metalloid to those atoms.", "Electrons between the atoms, as in an electride, count as an atom's unless the density has a maximum there.", "The remaining notes are on the crystal's structure and ground state.", "r²SCAN can give a metal moments that are too large, or that the real one lacks, and can choose the wrong order."], "values": {"mean_charges_e": {"Zr": 1.53, "Fe": -0.06, "Ga": -0.19}, "charges_of_unlike_sites_e": {"Ga1": -0.18, "Ga2": -0.1, "Ga3": -0.29}, "mean_basin_volumes_Å3": {"Zr": 14.6, "Fe": 12.4, "Ga": 15.3}}, "structure": {"cell": {"a": 4.984, "b": 8.472, "c": 8.575}, "sites": [["Zr", "2a", 0, 0, 0], ["Fe", "4h", 0, 0.258, 0.5], ["Fe", "8k", 0.25, 0.25, 0.25], ["Ga", "4g", 0, 0.3308, 0], ["Ga", "4i", 0, 0, 0.3426], ["Ga", "4j", 0.5, 0, 0.1803]], "relaxed_in": "r²SCAN", "starting_structure": "a calculated one from the Materials Project"}, "ground_state": {"method": "r²SCAN", "program": "our DFT code", "energy_above_hull_meV_per_atom": 0, "magnetic_order": "ferromagnetic"}, "run_times": {"this_property": ["Our DFT code, r²SCAN single point with Bader charges (13 atoms, 576 k-points, spin-polarised): 43 s on 16 vCPUs (AMD EPYC)."]}}